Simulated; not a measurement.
{"formula": "MgGa4Al3", "space_group": "Pmma", "property": "Bader charges", "method": {"name": "r²SCAN, with Bader's analysis of the density", "program": "our DFT code", "known_error": "In our tests on over 100 crystals, our DFT code's and VASP's mean charges of an element differed by 0.01 e in the median, and by about 0.3 e at most, in perchlorates, where our DFT code's match a calculation with all the electrons."}, "notes": ["Sites are numbered by element in the order of the structure's list, and are given only where an element's atoms differ by 0.05 e or more.", "A Bader charge is not an oxidation state: in a salt it's usually smaller, and in an alloy it also counts how the atoms share the space.", "Our own script averages the atoms' charges, and gives any maximum of the density on a bond between two like atoms of a non-metal or metalloid to those atoms.", "Electrons between the atoms, as in an electride, count as an atom's unless the density has a maximum there."], "structure": {"cell": {"a": 9.437, "b": 5.932, "c": 4.884}, "sites": [["Mg", "2a", 0, 0, 0], ["Ga", "4h", 0, 0.2561, 0.5], ["Ga", "4k", 0.25, 0.2576, 0.1464], ["Al", "2b", 0, 0.5, 0], ["Al", "2e", 0.25, 0, 0.6298], ["Al", "2f", 0.25, 0.5, 0.6562]], "relaxed_in": "r²SCAN", "starting_structure": "a calculated one from the Alexandria database"}, "values": {"mean_charges_e": {"Mg": 1.56, "Ga": -0.72, "Al": 0.44}, "charges_of_unlike_sites_e": {"Ga1": -0.68, "Ga2": -0.75, "Al1": 0.44, "Al2": 0.33, "Al3": 0.55}, "mean_basin_volumes_Å3": {"Mg": 6.1, "Ga": 21.1, "Al": 15.4}}, "ground_state": {"method": "r²SCAN", "program": "our DFT code", "energy_above_hull_meV_per_atom": 115, "magnetic_order": "none"}, "run_times": {"this_property": ["Our DFT code, r²SCAN single point with Bader charges (16 atoms, 336 k-points): 16 s on 16 vCPUs (AMD EPYC)."]}}